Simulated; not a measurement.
{"formula": "Co2SbTe", "space_group": "P-6m2", "property": "magnetic ground state among collinear orders", "method": {"name": "r²SCAN", "program": "our DFT code", "known_error": "On metals of V to Ni other than oxides and halides in our tests, it told rightly whether a magnet has a net moment or is an antiferromagnet in 82 of 96, made strong magnets' net moments 14% too large on average, and gave moments to 13 of 22 that have no magnetic order. Its competing phases and elements may have used any of our builds. Put on one zero, their energies agreed within 0.13 meV per atom in nine of ten, but about one magnetic run in fifty ended in another state."}, "notes": ["The moments are spins alone, and a site's is that within a sphere whose radius is about 0.4 of its atom's shortest bond.", "The values with spin–orbit coupling rest on a further run, with no atom moved and the spins started along c. All the others leave it out.", "Moments that are too large can reverse the polarisation's sign, as they do in iron.", "In our tests r²SCAN made most magnetic metals' net moments too large, a few by over half. A weak moment can be several times too large, and even a large one may not be real.", "r²SCAN puts the magnetic metals Cr, Fe and Co too low in energy beside many of their compounds, so this crystal's energy above the hull may be too high."], "caution": "Some of these results are doubtful; see the notes after them.", "structure": {"cell": {"a": 4.084, "c": 5.059}, "sites": [["Co", "2g", 0, 0, 0.2424], ["Sb", "1c", "1/3", "2/3", 0], ["Te", "1f", "2/3", "1/3", 0.5]], "relaxed_in": "r²SCAN", "starting_structure": "a calculated one from the Materials Project"}, "values": {"magnetic_order": "ferromagnetic", "kind_of_order_is_decided_in_this_method": true, "net_moment_μB_per_formula_unit": 2.68, "magnetisation_T": 0.43, "site_moments_μB": {"Co": 1.5, "Sb": -0.11}, "spin_polarisation_at_fermi_level_percent": -46, "with_spin_orbit": {"sizes_of_spin_moments_μB": {"Co": 1.49}, "net_spin_moment_μB_per_formula_unit": 2.66}, "without_it_on_the_same_k_points": {"sizes_of_spin_moments_μB": {"Co": 1.49}, "net_spin_moment_μB_per_formula_unit": 2.65}, "list_of_orders": [{"order": "parallel spins", "energy_meV_per_magnetic_atom": 0}, {"order": "spins opposed in none of the Co–Co pairs at 2.45 Å, none at 2.61 Å and 1/3 at 4.08 Å", "energy_meV_per_magnetic_atom": 46}, {"order": "spins opposed in none of the Co–Co pairs at 2.45 Å, all at 2.61 Å and none at 4.08 Å", "energy_meV_per_magnetic_atom": 61}, {"order": "spins opposed in none of the Co–Co pairs at 2.45 Å, all at 2.61 Å and 2/3 at 4.08 Å", "energy_meV_per_magnetic_atom": 78}, {"order": "spins opposed in all of the Co–Co pairs at 2.45 Å, none at 2.61 Å and 2/3 at 4.08 Å", "energy_meV_per_magnetic_atom": 84}]}, "ground_state": {"method": "r²SCAN", "program": "our DFT code", "energy_above_hull_meV_per_atom": 114}, "repeats": [{"of": "relaxation and ground state", "report": ["VASP relaxed Co₂SbTe again in r²SCAN, from our DFT code's structure but with its own starting spins, with VASP's own PAW files and energies of the elements. Our DFT code's values are in brackets.", "It has space group P-6m2, with a = 4.085 Å (4.084 Å), c = 5.060 Å (5.059 Å), and no atom shifted by more than 0.002 Å within the cell.", "Formation energy: −0.021 eV per atom (−0.020).", "Volume: 18.28 Å³ per atom (18.27).", "Gap: 0.00 eV (0.00).", "Net moment: 2.65 μB per formula unit (2.68).", "Largest site moment: 1.50 μB (1.50).", "Magnetism: ferromagnetic, with a net moment of 2.65 μB per formula unit (μ₀M = 0.423 T). The moments within atomic spheres, whose radii are about 0.4 of each atom's shortest bond and so grow with it, are Co 1.50, Sb −0.11 μB.", "This is the lowest state found from ten collinear starts. On the structure relaxed from parallel spins, rougher runs with fewer k-points give the states these energies in meV per Co, by the share of Co–Co pairs that are opposed: parallel, 0; none at 2.44 Å, none at 2.61 Å and 1/3 at 4.09 Å, +44; none at 2.44 Å, all at 2.61 Å and none at 4.09 Å, +62; none at 2.44 Å, all at 2.61 Å and 2/3 at 4.09 Å, +80; all at 2.44 Å, none at 2.61 Å and 2/3 at 4.09 Å, +94. With each relaxed and with the full k-points, the best other state (all at 2.44 Å, all at 2.61 Å and 2/3 at 4.09 Å) lies 43 meV per Co higher. The list leaves out further states, from +103 up.", "The best other state, which lay at +103 meV per Co in the rougher runs, has relaxed into a structure that differs from this one by a strain of up to 3.8% and shifts of up to 0.04 Å. A start with parallel spins that is relaxed from there reaches no clearly lower form."], "run_times": {"this_calculation": ["VASP, r²SCAN single point, 11 runs (light settings): from 45 s (4 atoms, 567 k-points) to 6.8 min (8 atoms, 36 k-points, spin-polarised) on 4 vCPUs, summing to 38 min.", "VASP, r²SCAN single point, 8 runs (spin-polarised): from 3.5 min (8 atoms, 350 k-points, light settings) to 30 min (16 atoms, 168 k-points) on 16 vCPUs, summing to 1.9 h.", "The learned potential PET-OMat, finite-difference Hessian to precondition DFT's relaxation, 11 runs: from 8 s (16 atoms) to 11 s (4 atoms) on 4 vCPUs, summing to 1.8 min.", "VASP, r²SCAN relaxation, 10 runs (spin-polarised): from 2.5 min (4 atoms, 384 k-points, 3 steps) to 39 min (16 atoms, 72 k-points, 4 steps) on 16 vCPUs, summing to 2.7 h.", "VASP, r²SCAN relaxation (4 atoms, 384 k-points, 5 steps): 23 min on 4 vCPUs (Intel Xeon).", "VASP, r²SCAN relaxation (16 atoms, 168 k-points, spin-polarised, 4 steps): 45 min on 32 vCPUs (AMD EPYC).", "VASP, r²SCAN single point with band energies (4 atoms, 2,352 k-points, bands at 150 k-points, spin-polarised): 6.2 min on 16 vCPUs (AMD EPYC).", "Together these used 102 vCPU-hours."]}}], "notes_on_the_results": {"notes": ["By their coarse meshes of k-points, the list's energies can be several meV off.", "The polarisation is averaged over about 0.1 eV, and is negative since it favours the minority spin.", "This is the lowest state found from ten collinear starts. The list's distances and energies, per Co, are from rougher runs with fewer k-points, on the structure relaxed from parallel spins. With the two compared states relaxed and with the full k-points, the best other state (spins opposed in all of the pairs at 2.45 Å, all at 2.61 Å and 2/3 at 4.08 Å) lies 38 meV per Co higher. The list leaves out further states, from +94 up.", "The best other state, which lay at +94 meV per Co in the rougher runs, has relaxed into a structure that differs from the ground state's by a strain of up to 3.8% and shifts of up to 0.04 Å. A start with parallel spins that is relaxed from there reaches no clearly lower form."]}}